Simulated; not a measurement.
{"formula": "Hf2ZrN", "space_group": "Cmmm", "property": "plasma frequency and Fermi velocity", "method": {"name": "r²SCAN", "program": "The DFT code and BoltzTraP2 26.3.1", "known_error": "In our tests on 28 metals, its plasma frequencies missed the measured ones by 13% in the median and were mostly too high, most of all in the magnets Fe and FeSn, at 1.7 and 2.6 times the measured."}, "notes": ["BoltzTraP2 interpolated the bands from 464 irreducible k-points. The sums over the Fermi surface are at 300 K, without spin–orbit coupling. The plasma frequency is Drude's, unscreened. All electrons are taken to have one mean free path λ, which isn't calculated. Correlations that make electrons heavier are left out."], "values": {"plasma_frequency_eV": 3.73, "rms_fermi_velocity_1e5_m_per_s": 4.91, "resistivity_times_mean_free_path_1e-16_ohm_m2": 18.3, "lowest_plasma_frequency_eV": 2.99, "highest_plasma_frequency_eV": 4.28, "resistivity_times_mean_free_path_along_best_axis_1e-16_ohm_m2": 14.5, "resistivity_times_mean_free_path_along_worst_axis_1e-16_ohm_m2": 24.9}, "structure": {"cell": {"a": 4.859, "b": 9.08, "c": 3.2}, "sites": [["Hf", "4i", 0, 0.1615, 0], ["Zr", "2c", 0.5, 0, 0.5], ["N", "2d", 0, 0, 0.5]], "relaxed_in": "r²SCAN", "starting_structure": "a calculated one, made by putting other elements into a structure from the Materials Project or the Crystallography Open Database and relaxing it with the learned potential PET-OMat"}, "ground_state": {"method": "r²SCAN", "program": "dft", "energy_above_hull_meV_per_atom": 6, "magnetic_order": "none"}, "notes_on_the_results": {"notes": ["The plasma frequency is 4.28 eV along c, 3.80 along b and 2.99 along a, with a root mean square of 3.73.", "The resistivity times λ is 14.5 × 10⁻¹⁶ Ω m² along c, 18.4 along b and 24.9 along a, with a harmonic mean of 18.3."]}, "run_times": {"this_property": ["r²SCAN single point with band energies, 3 runs (4 atoms, 648 k-points): from 9 s (bands at 180 k-points) to 13 s (bands at 320 k-points) on 4 vCPUs (AMD EPYC), summing to 33 s.", "BoltzTraP2, band interpolation and Boltzmann transport, 2 runs (4 atoms, 4 bands): 5 s (180 irreducible k-points) and 5 s (464 irreducible k-points) on 4 vCPUs (Intel Xeon).", "Together these used 2.9 vCPU-minutes."]}}